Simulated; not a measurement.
{"film": "amorphous In–Ga–Zn oxide (In:Ga:Zn = 10:1:1)", "defect": "one added Cl", "method": "Plane-wave PAW DFT in our DFT code, at the one k-point (¼, ¼, ¼) and at the film's own fixed lattice. r²SCAN found the structures, with the middle of a smooth cutoff at 330 eV in the searches and then at 540 eV. HSE06, DD-PBE0 and HISS are single points at those structures, at 510 eV. DD-PBE0 has 1/ε∞ = 0.25 of exact exchange, by the film's calculated ε∞, and HISS is a double range-separated hybrid. An even number of electrons was relaxed without spin, and then tested for a lower magnetic state in r²SCAN, but not in the hybrids. \"HSE06, relaxed\" is no single point, but has each structure converged again in HSE06. At each charge DFT relaxed starting structures about the site. Where a first round of those gave a form of the wanted sort, with an even number of electrons, a learned potential proposed more. The lowest form of that sort was taken, which needn't be the lowest in the cell. Where hops were searched, it then settled, step by step, into any lower minimum that it reaches with its charge kept, either over less than 0.2 eV or, if that minimum is no hop away, by a way no higher than its lowest hop. The film wasn't annealed about it. Only the ion Cl⁻ was searched, between the film's atoms or in the place of an O that it pushes out. The first starts lay within about 3.5 Å of the chosen O, and were followed wherever they relaxed to. A formation energy has the Fermi level at the same method's conduction edge, counts Cl from ½Cl₂ at rest, and has Kumagai and Oba's correction for a charge's images. A site that has no such form, as one that traps nothing, has no value. Two sites that lead to one form count once. Each quantity is over the sites that have it in all the methods shown, if there are at least four, and a method that lacks over a fifth of its sites isn't shown. Any groups are by the metals about the defect's anion, or for a level or a filling about the O that was taken out.", "film's_making": "The film is modelled by 7 cubic, periodic and stoichiometric cells of 177 atoms, with no surface and no hydrogen of their own. A learned potential cooled each from a melt, at 30 K/ps from 1,900 to 700 K, at no pressure. Most compositions were cooled more slowly, but those like this one then tend to crystallise. 1 more of this film's cells was dropped for beginning to crystallise. r²SCAN relaxed the cells to zero pressure, though a cube keeps a shear stress of about 1 GPa, and aged them: it put a vacancy (neutral, and +2) or a proton at each O, or a hydride beside each metal atom, relaxed, undid that and relaxed again, and kept any form that was over 0.04 eV lower with no O–O or metal–metal bond. A wider search can still find lower ones. A sputtered or ALD film isn't made so, and its structure may differ.", "known_errors": {"levels": "At 30 sites of ten such defects in three compositions, r²SCAN's search was repeated with up to twice the starts and other random shakes. Of their 55 forms, 51 kept their energy within 0.05 eV. The other four differed by 0.3 to 0.5 eV (20 to 35% of r²SCAN's mean gap), two each way, so a search can miss a lower form. In cells four times as large, relaxed again in r²SCAN at the lower cutoff and with no new search, 55 formation energies moved by 0.13 eV, and 39 levels by 0.12 (root mean squares; both about 9% of that gap). Those of charged added O, of two holes and of two trapped electrons moved by up to 0.5. At the same structures, 16 r²SCAN levels differed in VASP by 0.04 eV, and 47 formation energies by 0.08 (root mean squares; 3 and 6% of that gap)."}, "lab_check": {"levels": "No energy or level of this defect in an amorphous film was compared with a measurement, so those and their trends with composition are unchecked. In crystals, the enthalpies of making ZnCl₂, GaCl₃ and InCl₃ from their metals' oxides and Cl₂, with O₂ given off, were compared with measured ones, at 298 K and with r²SCAN's harmonic modes. HSE06's were 0.06 eV off for each Cl (a root mean square; 25% of these small enthalpies), within our bar of 0.2 eV, r²SCAN's 28%, DD-PBE0's 24% and HISS's 9%. HSE06's changes between metals were off by 12% of the measured changes, within our bar of 50%. None has dispersion, which would lower these open crystals, so errors may cancel there. HSE06's gap of amorphous InGaZnO₄ is 21% under measured ones, and DD-PBE0's and HISS's are 8 to 9% over."}, "density_g/cm³": 6.57, "sites": "7 in 7 cells, each an O that was chosen at random, apart from its cell's others", "of_which_are_in_a_lower_form_of_their_cell,_to_which_the_defect_led,_and_needn't_be_typical": 2, "of_which_had_their_hops_searched,_and_so_could_settle_lower": 7, "mean_gap_eV": {"r²SCAN": 1.05, "HSE06": 2.08, "DD-PBE0": 2.77, "HISS": 2.98, "HSE06, relaxed": 2.15}, "the formation energy at charge −1, in eV": {"sites": 7, "mean": {"r²SCAN": -0.75, "HSE06": -0.57, "DD-PBE0": -0.9, "HISS": -1.2, "HSE06, relaxed": -0.6}, "standard_deviation": {"r²SCAN": 0.54, "HSE06": 0.5, "DD-PBE0": 0.5, "HISS": 0.45, "HSE06, relaxed": 0.5}, "least": {"r²SCAN": -1.53, "HSE06": -1.21, "DD-PBE0": -1.53, "HISS": -1.67, "HSE06, relaxed": -1.26}, "most": {"r²SCAN": 0.28, "HSE06": 0.38, "DD-PBE0": 0.06, "HISS": -0.34, "HSE06, relaxed": 0.35}}}